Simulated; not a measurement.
{"film": "amorphous In–Ga oxide (In:Ga = 2:1)", "defect": "one added H", "method": "Plane-wave PAW DFT in VASP 6.6.1, with the potentials In_d, Ga_d_GW, Zn, O and H, at 450 eV, in a periodic amorphous cell of about 72 metal atoms, made self-consistent at the one k-point (¼, ¼, ¼). Each run begins with a rough one in PBEsol, which in a charged cell gives a BRMIX warning, as it starts from neutral atoms. Every run is a single point at a structure that r²SCAN relaxed in our DFT code, in a cell that a learned potential had quenched. A defect's structure is a minimum from a search about one site. It needn't be the lowest there, nor its charge the stable one. The cell has one defect for about 100 O, and a uniform background cancels any charge. Its O are matched to the perfect film's by the least movement, which also names any vacant site, and a distance from the defect is from the nearest of that site and its H. r²SCAN and LAK are meta-GGAs, and HSE06 is a screened hybrid. A shift is a core electron's binding energy, as XPS sees it, less its element's mean in the perfect cell. An initial-state shift has no hole, and is that of the depth of r²SCAN's 1s level, for the metals too. A shift with the hole comes from the cost in total energy of taking an electron from one atom's O 1s, In 3d, Ga 2p or Zn 2p shell and out of the cell, while the valence electrons relax, without spin, and the atoms and the other core electrons are held. That cost less the 1s level's depth is set against its mean over eight O, or two atoms of that metal, drawn at random from the perfect cell, and the difference is added to the initial-state shift. A defect's cell is aligned with the perfect one on the levels of the half of the atoms that lie furthest from the defect. The atoms described are any hydroxyl's O, the nearest metal to any H on metal and, where electrons are trapped, the nearby metal or pair of metals whose spheres gain most s electrons in r²SCAN. Beside an H, those must also match the metals that hold the electrons in our DFT code. If that leaves no O or no metal, the most changed one is added, which is that within 4 Å whose 1s level the defect moves most, up or down. In, Ga and Zn count as bonded to O within 2.65, 2.35 and 2.5 Å, and to H within 2.45, 2.2 and 2.25, and H to O within 1.3.", "film's_making": "The film is modelled by 8 cubic, periodic and stoichiometric cells of 180 atoms, with no surface and no hydrogen of their own. A learned potential cooled each from a melt, at 10 K/ps from 1,900 to 700 K, at no pressure. r²SCAN relaxed the cells to zero pressure, though a cube keeps a shear stress of about 1 GPa, and aged them: it put a vacancy (neutral, and +2) or a proton at each O, or a hydride beside each metal atom, relaxed, undid that and relaxed again, and kept any form that was over 0.04 eV lower with no O–O or metal–metal bond. A wider search can still find lower ones. A sputtered or ALD film isn't made so, and its structure may differ.", "known_errors": "An initial-state shift can have the wrong sign beside a defect: in our first 450 or so defects, r²SCAN's hole added 0.4 to 1.0 eV at a hydroxyl, and took 0.3 to 1.0 eV from a metal with trapped electrons, 0.2 ± 0.1 from a hydride's metal and 0.1 ± 0.2 from an O beside a vacancy. Beside a charged defect that was alone, with no free carriers, the shifts would be roughly 0.2 eV higher for each positive charge and lower for each negative one, which can be 100% of them, and that isn't added. The few drawn atoms leave the zero of the shifts with a hole unsure by about 0.04 eV, or 8% of a shift of 0.5 eV. In five defects' cells, a cutoff of 600 eV or four k-points moved r²SCAN's shifts by at most 0.01 eV, or 2% of their mean size. Between gases, such shifts were within about 5% of those of PySCF with all electrons, though each metal had only two or three gases. No larger cell was tried, and no second code has repeated a film.", "lab_check": "Against hydroxyls' measured O 1s shifts in eight crystalline hydroxides and oxyhydroxides, r²SCAN's were 14% (0.16 eV) off on average, mostly too small, which passes our bar of 25%. LAK's and HSE06's were 12% off. In amorphous InGaZnO₄, ZnGa₂O₄ and ZnAl₂O₄, seven separations of O 1s from a metal's line, less the same in that metal's own oxide, were 92% (0.23 eV) off in r²SCAN, which misses that bar, though the sources themselves scatter by 0.1 to 0.3 eV. The shifts of metal–metal bonds in GaSe and InSe had the right sign and were 33% too small, but are too few for a test. No shift at a vacancy or a hydride was checked.", "series": "XPS shifts: added H atoms in amorphous In–Ga oxide (In:Ga = 2:1)", "cell": {"name": "cell 7, site 164", "atoms_with_no_defect": "In48 Ga24 O108", "side_Å": 13.21, "film's_density_g/cm³": 6.44}, "charge": "+1", "hydrogen_is": "a hydroxyl", "atoms_within_4_Å_of_the_defect_or_described_below,_by_their_numbers_in_this_cell,_xyz_in_Å": "H 180: 0.00 0.00 0.00; O 129: 0.96 0.03 0.22; O 153: -1.40 0.53 0.75; In 7: 0.05 0.56 2.25; O 98: -0.42 1.50 -1.99; In 39: 1.77 1.56 -1.02; In 42: 1.33 -2.21 0.66; O 101: 0.30 -2.42 -1.10; In 13: -1.29 2.42 -0.17; O 155: 0.28 -1.72 2.37; Ga 62: -1.63 0.13 -2.57; O 164: -2.37 -1.29 -1.64; In 28: -3.15 -0.47 0.29; Ga 64: 1.11 -1.66 -2.55; O 156: 2.55 -0.79 -1.88; O 87: 0.75 3.29 -0.29; Ga 58: -1.46 -2.95 -1.20; O 107: -0.38 2.79 2.14; O 109: 2.04 1.12 2.71; O 117: -0.26 -0.84 -3.53; O 114: -3.19 1.38 -1.10; O 83: -2.27 -2.82 0.51; O 141: 3.24 -1.51 1.03; O 124: 3.51 1.24 0.11; Ga 54: 3.40 0.26 1.76", "atoms": [{"line": "O 1s of atom 129", "is": "a hydroxyl's O", "neighbours_(and_how_many_O_each_metal_has)": "In at 2.13 Å (6 O), In at 2.29 Å (6 O), In at 2.31 Å (5 O); H at 0.989 Å", "from_the_defect_Å": 0.99, "in_the_perfect_film": "Ga at 2.00 Å (5 O), In at 2.11 Å (6 O), In at 2.16 Å (6 O), In at 2.21 Å (5 O)", "moved_from_there_Å": 0.54, "initial-state_shift_in_r²SCAN_eV": 0.5, "of_which_the_change_from_the_perfect_film_eV": 0.89, "shift_with_the_hole_eV": {"r²SCAN": 1.14, "LAK": 1.27, "HSE06": 1.15}}, {"line": "Ga 2p of atom 54", "is": "the most changed metal within 4 Å", "neighbours": "O at 1.87, 1.91, 1.92, 1.92 and 2.17 Å; nearest metal Ga at 2.94 Å", "from_the_defect_Å": 3.84, "in_the_perfect_film": "O at 1.88, 1.89, 1.91, 2.00 and 2.02 Å; nearest metal In at 3.10 Å", "moved_from_there_Å": 0.37, "initial-state_shift_in_r²SCAN_eV": 0.05, "of_which_the_change_from_the_perfect_film_eV": 0.37, "shift_with_the_hole_eV": {"r²SCAN": 0.04, "LAK": 0.07, "HSE06": 0.05}}], "other_atoms_within_4_Å": {"columns": "the atom (and its neighbours), its distance from the defect in Å, its initial-state shift in r²SCAN, and the change in that from the perfect film, in eV", "rows": ["O 153 (In3) 1.67 -0.24 0.34", "In 7 (6 O) 2.32 -0.20 0.32", "O 98 (In3Ga) 2.53 0.47 0.08", "In 39 (6 O) 2.57 0.06 0.00", "In 42 (5 O) 2.67 0.33 0.12", "O 101 (InGa2) 2.67 0.47 -0.08", "In 13 (6 O) 2.75 0.39 0.13", "O 155 (In4) 2.94 0.00 0.02", "Ga 62 (4 O, was 5 O) 3.04 0.19 0.01", "O 164 (InGa2) 3.16 0.12 0.01", "In 28 (7 O) 3.20 0.07 0.04", "Ga 64 (4 O) 3.24 0.29 -0.09", "O 156 (In3Ga) 3.26 0.11 -0.20", "O 87 (In4) 3.38 0.05 0.07", "Ga 58 (5 O) 3.50 -0.05 -0.04", "O 107 (In3Ga) 3.54 0.29 0.08", "O 109 (InGa2) 3.57 -0.06 0.40", "O 117 (InGa3) 3.63 0.74 0.01", "O 114 (In4, was In4Ga) 3.65 -0.43 0.00", "O 83 (In3Ga) 3.66 -0.07 -0.02", "O 141 (In3Ga) 3.72 0.19 0.22", "O 124 (InGa2) 3.73 -0.03 0.07"]}, "initial-state_shifts_in_r²SCAN_of_the_cell's_107_O_other_than_a_hydroxyl's": {"mean_change_from_the_perfect_film_of_the_14_within_4_Å_eV": 0.07, "greatest_eV": {"here": 0.89, "at_the_same_sites_in_the_perfect_film": 0.89}, "number_over_+0.8_eV": {"here": 3, "at_the_same_sites_in_the_perfect_film": 3}}, "rough_addition_to_the_shifts_beside_the_defect_if_it_were_alone,_with_no_background_or_free_carriers,_as_a_point_charge_in_the_film's_calculated_static_permittivity_eV": 0.17, "mean_seconds_for_one_hole_on_16_vCPUs,_with_the_last_two_starting_from_r²SCAN's_orbitals": {"the start in PBEsol": 229, "r²SCAN": 370, "LAK": 592, "HSE06": 2195}, "run_times": ["r²SCAN ground state, with core levels and field gradients, in VASP, 2 runs (180 to 181 atoms): 697 to 745 s each on 16 vCPUs (AMD EPYC, Intel Xeon).", "single points with a core hole in r²SCAN, then LAK, then HSE06, in VASP, 2 runs (181 atoms): 2,777 to 3,998 s each on 16 vCPUs (AMD EPYC).", "LAK ground state, with core levels and field gradients, in VASP (181 atoms): 1,421 s on 16 vCPUs (AMD EPYC).", "HSE06 ground state, with core levels and field gradients, in VASP (181 atoms): 3,995 s on 16 vCPUs (AMD EPYC)."]}